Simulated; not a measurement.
{"formula": "NiRh5Al4", "space_group": "P4/mmm", "property": "electric field gradients and quadrupole couplings", "method": {"name": "r²SCAN", "program": "our DFT code", "known_error": "In our tests on 74 crystals, none a known magnet or with a U, 83 quadrupole couplings lay typically 10% from the measured ones, but small ones can be far off, and in four salts with nearly degenerate d orbitals Fe's Mössbauer splittings were mostly 1.6 to 3 times too large."}, "notes": ["The gradients are for atoms at rest. Vzz is the tensor's principal value of largest size. A coupling is the size of eQVzz/h, for the isotope's tabulated quadrupole moment Q (Stone, IAEA, INDC(NDS)-0833, 2021). A site's number counts its element's sites in the structure's order.", "The gradient at Ni is less sure than the known error says. In our repeats of gradients over 0.3 × 10²¹ V/m² that passed our other checks, our DFT code's and VASP's sizes differed by over a quarter at 17 of 48 sites of Ni and 12 of 44 of Ir, against 4% of all others.", "The gradients are those of the magnetic state, whose order, uneven filling of the orbitals or slight distortion can give a site a gradient or an asymmetry that the structure's symmetry forbids. Where it makes a site's atoms differ, the largest is given. An NQR line leaves out the hyperfine field of that order, which would split it.", "The remaining notes are on the crystal's structure and ground state.", "r²SCAN can give a metal moments that are too large, or that the real one lacks, and can choose the wrong order."], "caution": "Some of these results are doubtful; see the notes after them.", "values": {"sites": {"Ni": {"Vzz_1e21_V_per_m2": -4.43, "asymmetry": 0.0, "isotope": "61Ni", "quadrupole_coupling_size_MHz": 17.4, "highest_NQR_line_MHz": 8.68}, "Rh1": {"Vzz_1e21_V_per_m2": -1.16, "asymmetry": 0.0}, "Rh2": {"Vzz_1e21_V_per_m2": -0.26, "asymmetry": 0.0}, "Rh3": {"Vzz_1e21_V_per_m2": -0.85, "asymmetry": 0.0}, "Al1": {"Vzz_1e21_V_per_m2": -0.11, "asymmetry": 0.0, "Vzz_axis": "along c", "isotope": "27Al", "quadrupole_coupling_size_MHz": 0.406, "highest_NQR_line_MHz": 0.122}, "Al2": {"Vzz_1e21_V_per_m2": 0.04}}}, "structure": {"cell": {"a": 2.972, "c": 14.789}, "sites": [["Ni", "1a", 0, 0, 0], ["Rh", "1d", 0.5, 0.5, 0.5], ["Rh", "2h", 0.5, 0.5, 0.099], ["Rh", "2h", 0.5, 0.5, 0.2996], ["Al", "2g", 0, 0, 0.1945], ["Al", "2g", 0, 0, 0.3984]], "relaxed_in": "r²SCAN", "starting_structure": "a calculated one from the Alexandria database"}, "ground_state": {"method": "r²SCAN", "program": "our DFT code", "energy_above_hull_meV_per_atom": 23, "magnetic_order": "ferromagnetic", "kind_of_order_is_decided_in_this_method": false}, "notes_on_the_results": {"notes": ["At Al2, a coarser mesh of k-points changes the gradient by 17%.", "By Löwdin's projections, Al1's p orbital along the axis of Vzz holds 0.78 electrons, and the two across it 0.72 each on average; Al2's p orbital along the axis of Vzz holds 0.72 electrons, and the two across it 0.72 each on average. These counts move charge from anions to cations, so they compare only between sites with like neighbours, and to about 0.03 electron. In our tests an imbalance of under 0.2 electron followed the gradient poorly.", "At Ni, Rh1, Rh2 and Rh3, a coarser mesh of k-points may change the gradient by up to a quarter, or by 0.04 × 10²¹ V/m² where it is small.", "At Al2 the asymmetry comes out as 0.00, with Vzz along c, and 27Al's coupling and highest NQR line as 0.138 and 0.041 MHz. Only Vzz is given as a value, and it shows only that the gradient is near zero, since in a metal so small a one may be mostly the k-mesh's noise.", "The remaining notes are on the crystal's structure and ground state.", "The magnetic order is undecided, since the lowest states are too close to rank with confidence."]}, "run_times": {"this_property": ["Our DFT code, r²SCAN single point with electric field gradients, 2 runs (10 atoms, spin-polarised): 41 s (1,350 k-points) and 80 s (3,136 k-points) on 16 vCPUs (AMD EPYC).", "Our DFT code, r²SCAN single point (10 atoms, 784 k-points, spin-polarised): 40 s on 16 vCPUs (AMD EPYC).", "Together these used 43 vCPU-minutes."]}}